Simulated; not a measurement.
{"formula": "Ac2HfO2N2", "space_group": "I4/mmm", "property": "effective masses", "method": {"name": "r²SCAN without spin–orbit coupling or phonons, as the bare bands' conductivity masses, averaged over each edge's carriers at 300 K", "program": "The DFT code and BoltzTraP2 26.3.1", "known_error": "In our tests against HSE06 with spin–orbit coupling, r²SCAN's mean masses were 8% off for the electrons of 12 semiconductors and 13% off for the holes of nine, which were mostly too light."}, "notes": ["A carrier's mass is the harmonic mean over directions.", "The distance to the next band is the least at one k-point, among the states within 0.1 eV of the edge.", "Spin–orbit coupling on its heavy atoms can change the masses markedly.", "Coordinates of k are in the reciprocal axes of the conventional cell.", "The remaining notes are on the crystal's structure and ground state.", "The gap in r²SCAN is typically 20 to 30% too narrow, by our tests.", "With spin–orbit coupling a gap in r²SCAN is usually too narrow, so it needn't be nearer the real one than the gap without."], "values": {"electron_mass_mₑ": 0.48, "electron_masses_by_direction_mₑ": {"in the ab plane": 0.47, "along c": 0.52}, "electron_density_of_states_mass_mₑ": 0.48, "effective_density_of_conduction_states_at_300_K_per_cm3": 8.3e+18, "conduction_bottom_at": "zone-boundary point k = (0, 0, 1)", "distance_to_the_next_conduction_band_eV": 0.11, "hole_mass_mₑ": 0.46, "hole_masses_by_direction_mₑ": {"in the ab plane": 0.31, "along c": 31}, "hole_density_of_states_mass_mₑ": 1.7, "effective_density_of_valence_states_at_300_K_per_cm3": 5.5e+19, "valence_top_at": "zone-boundary point k = (0, 0, 1)", "distance_to_the_next_valence_band_eV": 0.0}, "structure": {"cell": {"a": 4.254, "c": 12.798}, "sites": [["Ac", "4e", 0, 0, 0.3641], ["Hf", "2a", 0, 0, 0], ["O", "4e", 0, 0, 0.1713], ["N", "4c", 0, 0.5, 0]], "relaxed_in": "r²SCAN", "starting_structure": "a calculated one from the Alexandria database"}, "ground_state": {"method": "r²SCAN", "program": "dft", "energy_above_hull_meV_per_atom": 21, "magnetic_order": "none"}, "notes_on_the_results": {"notes": ["Two bands meet at the valence top, to within 5 meV."]}, "run_times": {"this_property": ["r²SCAN single point with band energies, 5 runs (7 atoms, 72 k-points): from 6 s (bands at 1 k-point) to 35 s (bands at 246 k-points) on 4 vCPUs (Intel Xeon), summing to 93 s.", "r²SCAN single point with band energies, 2 runs (7 atoms, 72 k-points, bands at 320 k-points): 10 to 15 s each on 16 vCPUs (Intel Xeon).", "BoltzTraP2, band interpolation and Boltzmann transport (7 atoms, 4 bands, 549 irreducible k-points): 19 s on 4 vCPUs (Intel Xeon).", "Together these used 14 vCPU-minutes."]}}